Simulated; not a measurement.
{"formula": "CuBS2", "space_group": "I-42d", "property": "lattice thermal conductivity", "of": {"temperature_K": 600}, "method": {"name": "the phonons' Boltzmann equation with three-phonon, four-phonon and isotope scattering, and wave-like tunnelling between branches, on forces from r²SCAN", "program": "The DFT code, phono3py 4.13 and FourPhonon 1.3, with our own scripts for the force constants", "known_error": "In our test of r²SCAN near 300 K on 44 crystals that are bonded in three dimensions, it lay typically 13% above single crystals' measured values and 50% above polycrystals', and one in ten was off by a factor of 2."}, "notes": ["The crystal is taken as perfectly ordered, and any mixing of its elements on one kind of site, as in a solid solution, would usually lower the conductivity, and greatly if their masses differ widely.", "The conductivity is a mean over directions, for the perfect lattice as it is at 0 K, whether or not that survives to this temperature.", "The force constants were fitted to the forces in 140 randomly displaced supercells, with Born charges found by perturbation theory with r²SCAN.", "The strongest bonds set the cubic forces' share, which says little of a loosely held atom.", "The carriers' medians are weighted by the heat that each mode carries, and that of the free path needn't be the product of the other two. These medians follow whichever modes still carry the heat, so more scattering can raise them.", "Branches are counted from the lowest at each wavevector.", "The phonons' mesh has 1,210 wavevectors, and a listed mode's share of the heat is that of all its equivalent wavevectors together. The modes nearest Γ also stand for the longer waves that the mesh misses, so their shares, and those of the lowest frequencies, depend on the mesh.", "Tunnelling between branches is in the conductivity, and is left out of the shares of the heat and of the medians. Tunnelling isn't calculated again for any figure in grains, with one isotope or without four-phonon scattering.", "The grains' walls are taken to scatter every phonon.", "Wavevectors q are in the reciprocal axes of the conventional cell.", "The remaining notes are on the crystal's structure and ground state.", "r²SCAN puts Cu's and Ag's filled d levels too high, so such a compound's gap is typically 0.6 to 1.1 eV too narrow, and can close."], "values": {"conductivity_W_per_m_K": 5.1, "conductivity_by_axis_W_per_m_K": {"a": 4.9, "b": 4.9, "c": 5.6}, "isotopically_pure_conductivity_W_per_m_K": 5.2, "conductivity_in_100_nm_grains_W_per_m_K": 3.0, "lattice_thermal_diffusivity_mm2_per_s": 1.9, "isochoric_heat_capacity_MJ_per_m3_K": 2.75, "heat_carriers": {"median_free_path_nm": 81, "median_speed_km_per_s": 3.7, "median_lifetime_ps": 17, "percent_of_heat_capacity_that_carries_half_the_heat": 0.29}, "frequency_below_which_heat_is_carried_cm-1": {"50%": 56, "90%": 209}, "percent_of_heat_by_frequency_cm-1": {"0 to 50": 43, "50 to 100": 43, "100 to 150": 3, "150 to 200": 0, "200 to 250": 2, "250 to 300": 3, "300 to 350": 2, "over 350": 4}, "percent_of_heat_by_branch": {"1": 36, "2": 25, "3": 27, "4": 1, "5": 1, "6": 0, "7 to 24": 10}, "modes_that_carry_the_most_heat": [{"branch": 3, "at": "q = (1/11, 0, 0)", "equivalent_wavevectors": 4, "frequency_cm-1": 41, "speed_km_per_s": 6.6, "lifetime_ps": 45, "percent_of_heat": 8.2}, {"branch": 3, "at": "q = (0, 0, 1/5)", "equivalent_wavevectors": 2, "frequency_cm-1": 48, "speed_km_per_s": 6.1, "lifetime_ps": 61, "percent_of_heat": 6.3}, {"branch": 1, "at": "q = (1/11, 0, 1/5)", "equivalent_wavevectors": 8, "frequency_cm-1": 32, "speed_km_per_s": 3.3, "lifetime_ps": 62, "percent_of_heat": 5.9}, {"branch": 3, "at": "q = (1/11, 0, 1/5)", "equivalent_wavevectors": 8, "frequency_cm-1": 67, "speed_km_per_s": 6.1, "lifetime_ps": 15, "percent_of_heat": 4.8}, {"branch": 2, "at": "q = (1/11, 0, 0)", "equivalent_wavevectors": 4, "frequency_cm-1": 29, "speed_km_per_s": 4.6, "lifetime_ps": 47, "percent_of_heat": 4.2}, {"branch": 2, "at": "q = (1/11, 0, 1/5)", "equivalent_wavevectors": 8, "frequency_cm-1": 44, "speed_km_per_s": 4.3, "lifetime_ps": 18, "percent_of_heat": 2.9}, {"branch": 1, "at": "q = (1/11, 1/11, 1/5)", "equivalent_wavevectors": 8, "frequency_cm-1": 41, "speed_km_per_s": 3.4, "lifetime_ps": 34, "percent_of_heat": 2.9}, {"branch": 1, "at": "q = (1/11, 0, 0)", "equivalent_wavevectors": 4, "frequency_cm-1": 27, "speed_km_per_s": 4.4, "lifetime_ps": 34, "percent_of_heat": 2.9}], "heat_capacity_weighted_anharmonic_linewidth_percent_of_frequency": 3.4, "cubic_forces_at_classical_thermal_displacements_percent_of_harmonic": 22, "four_phonon_percent_of_heat_carrying_phonons_scattering": 14, "tunnelling_percent_of_conductivity": 7}, "structure": {"cell": {"a": 4.988, "c": 9.041}, "sites": [["Cu", "4a", 0, 0, 0], ["B", "4b", 0, 0, 0.5], ["S", "8d", 0.303, 0.25, 0.125]], "relaxed_in": "r²SCAN", "starting_structure": "a calculated one from the Materials Project"}, "ground_state": {"method": "r²SCAN", "program": "dft", "energy_above_hull_meV_per_atom": 0, "magnetic_order": "none"}, "notes_on_the_results": {"notes": ["The conductivity would be 16% higher without four-phonon scattering, and unchanged in the relaxation-time approximation.", "Our own correction for the longest sound waves, which phono3py's mesh samples poorly, gives 18% of the conductivity.", "A separate calculation of its harmonic spectrum, by frozen waves, found no imaginary mode at its own wavevectors."]}, "run_times": {"this_property": ["Drawing of randomly displaced supercells: 1 s on 4 vCPUs (AMD EPYC).", "r²SCAN single point, 136 runs: from 9 s (24 atoms, 18 k-points) to 40 s (40 atoms, 12 k-points) on 4 vCPUs (AMD EPYC), summing to 41 min.", "r²SCAN single point, 8 runs (40 atoms): from 9 s (16 k-points) to 14 s (24 k-points) on 16 vCPUs (AMD EPYC), summing to 94 s.", "r²SCAN DFPT permittivity and Born charges with their ground state (8 atoms, 128 k-points, 128-point k-mesh for the field's response in a reduced basis): 6.2 min on 4 vCPUs (Intel Xeon).", "phono3py and FourPhonon, phonon Boltzmann transport with three-phonon scattering and randomly sampled four-phonon processes, after a fit of force constants to given forces (8 atoms, 1,210 three-phonon q-points): 2.6 min on 16 vCPUs (Intel Xeon).", "Together these used 4.2 vCPU-hours."]}}